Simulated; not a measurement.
{"material": "P-3m1 TiTe₂(0001) on Ccce AuSn₄(001)", "family": "joints between two conductors", "design": {"substrate": "AuSn4", "film": "TiTe2", "fit": 1}, "method": "One abrupt interface between two stoichiometric slabs in vacuum, at 0 K, with the film strained to the substrate. Indices are on the axes of each space group's standard setting. Each crystal was relaxed beforehand in r²SCAN+rVV10 in VASP. The learned potential PET-MAD ranked its faces and endings, and with D3 chose the arrangement, and but for magnetic metals and some other magnets set the film's thinning and inner displacements and each slab's far face, which DFT holds as they are. r²SCAN+rVV10 in our DFT code (PAW, 480 eV, dipole correction) relaxed up to 6 Å on each side of the interface, and the same atoms of each slab alone, for up to three pairs of endings. The values are those of the pair with the highest work of separation less the cost of its two cuts, which is the potential's less what the bare slabs gain in DFT.", "check_against_measurements": {"summary": "The works were compared with published values for 30 pairs. The 6 pairs of solid elements, whose values rest on estimated surface energies, were 0.27 J/m² off (root mean square), but the 24 of a metal on a carbide, nitride or boride, mostly measured as liquid drops and then raised by 28% (the median by which the solid metals' calculated surface energies exceed their liquids' measured surface tensions), were 1.3 J/m² too high on average, and their differences hardly beat predicting none (1.15 against 1.26 J/m²). The work functions of 41 faces, nearly all of elements, were 0.31 eV off, and 0.11 eV too low on average. Works between other compounds, and the distance, are unchecked. About a fifth of the library was added after this comparison: most of its magnets, ordered alloys and semimetals, every crystal of over 24 atoms, and those with Pr, Nd or a noble gas.", "properties": {"work of separation": {"bar": "missed, with an error in a change of 1.18 J/m², against a bar of 0.45 and 1.44 for predicting no change", "least_change_taken_as_resolved": "1.45 J/m²"}, "contact potential": {"bar": "missed, with an error in a change of 0.41 eV, against a bar of 0.30 and 0.82 for predicting no change", "least_change_taken_as_resolved": "0.45 eV"}}}, "warnings": ["Nothing tests how far the two crystals would react in time, or whether this interface could be grown. Other faces, endings or oxygen contents can give very different values."], "substrate": {"formula": "AuSn4", "space_group": "Ccce", "lattice_lengths_A": [6.533, 11.803, 6.516], "face": "(001)", "cells_in_the_ending": 1, "outer_planes_before_relaxing": "Sn₂, Au at 1.1 Å, Sn₂ at 2.2 Å", "on_the_relaxed_bare_face": "each element's outermost atom lies at a depth of 0.0 Å for Sn and 1.2 Å for Au", "bare_work_function_eV": 4.32}, "film": {"formula": "TiTe2", "space_group": "P-3m1", "lattice_lengths_A": [3.782, 3.782, 6.66], "face": "(0001)", "cells_in_the_ending": 1, "outer_planes_before_relaxing": "Te, Ti at 1.7 Å", "on_the_relaxed_bare_face": "each element's outermost atom lies at a depth of 0.0 Å for Te and 1.7 Å for Ti", "note": "The lattice lengths are the unstrained crystal's, and the bare levels the strained film's.", "bare_work_function_eV": 5.08}, "fit": "3 cells of TiTe₂(0001) on 1 of AuSn₄(001), with [01-10] along [100], in 38.6 Å² and 38 atoms; the film is strained by +4.0% and −0.3% in the plane and −1.9% along its normal", "values": {"work_of_separation_J_per_m2": 0.53, "shortest_distance_across_A": 2.97, "contact_potential_eV": 0.76}, "standard_errors": {}, "definitions": {"work_of_separation_J_per_m2": "The energy to part the interface into two relaxed slabs, with the film still strained.", "shortest_distance_across_A": "The shortest distance between an atom of the substrate and one of the film.", "contact_potential_eV": "The film's work function less the substrate's, on the bare faces that join."}, "search": ["the learned potential PET-MAD, with D3's dispersion, relaxed 32 placings, and has a work of separation of 0.60 J/m² for this one", "AuSn₄ ends, before relaxing and in one cell of its face, in Sn₂, Au at 1.1 Å, Sn₂ at 2.2 Å", "TiTe₂ ends, before relaxing and in one cell of its face, in Te, Ti at 1.7 Å"], "other_endings": [], "bonding": "shortest distance across 2.97 Å (Te–Sn, the film's atom first); contacts within 1.17 times their covalent radii and 0.7 Å of both atoms' shortest: Te–Sn 5.2 per nm² at 2.97–2.98 Å", "structure": {"cell_A": [[6.533, 0.0, 0.0], [3.266, 5.901, 0.0], [0.0, 0.0, 38.4]], "symbols": "Sn Sn Au Sn Sn Sn Sn Au Sn Sn Sn Sn Au Sn Sn Sn Sn Au Sn Sn Te Ti Te Te Ti Te Te Ti Te Te Ti Te Te Ti Te Te Ti Te", "substrate_atoms": 20, "positions_from_the_learned_potential_A": [[5.28, 1.39, 7.1], [4.53, 4.51, 7.11], [3.27, 0.01, 8.32], [1.02, 1.56, 9.01], [8.78, 4.35, 9.01], [4.44, 1.58, 10.28], [5.36, 4.33, 10.27], [6.53, 0.0, 11.3], [2.2, 1.55, 12.36], [7.6, 4.36, 12.36], [5.46, 1.55, 13.46], [4.33, 4.36, 13.46], [6.54, 5.89, 14.59], [1.14, 1.57, 15.46], [8.68, 4.31, 15.5], [4.3, 1.55, 16.89], [5.5, 4.37, 16.89], [0.01, 0.01, 17.48], [1.9, 1.53, 18.69], [7.89, 4.45, 18.71], [3.81, 1.03, 31.3], [6.01, 1.02, 29.63], [8.21, 4.96, 27.96], [3.91, 1.01, 24.86], [6.08, 1.14, 23.2], [8.31, 4.97, 21.61], [3.81, 4.96, 31.3], [6.01, 4.95, 29.63], [4.94, 2.99, 27.96], [3.89, 5.01, 24.85], [6.08, 4.86, 23.23], [5.04, 3.01, 21.43], [7.08, 2.99, 31.3], [2.75, 2.98, 29.63], [1.68, 1.03, 27.96], [7.22, 2.99, 24.88], [2.94, 2.99, 23.22], [1.81, 1.02, 21.61]], "relaxed_positions_A": [[5.28, 1.39, 7.1], [4.53, 4.51, 7.11], [3.27, 0.01, 8.32], [1.02, 1.56, 9.01], [8.78, 4.35, 9.01], [4.44, 1.58, 10.28], [5.36, 4.33, 10.27], [6.53, 0.0, 11.3], [2.2, 1.55, 12.36], [7.6, 4.36, 12.36], [5.46, 1.55, 13.46], [4.33, 4.36, 13.46], [6.54, 5.91, 14.63], [1.12, 1.6, 15.46], [8.69, 4.32, 15.48], [4.31, 1.55, 16.89], [5.49, 4.39, 16.89], [0.01, 0.02, 17.47], [1.92, 1.53, 18.68], [7.88, 4.44, 18.69], [3.81, 1.02, 31.41], [6.02, 1.01, 29.74], [8.21, 4.96, 28.06], [3.9, 1.0, 24.86], [6.08, 1.1, 23.2], [8.3, 4.95, 21.6], [3.81, 4.96, 31.41], [6.02, 4.95, 29.74], [4.94, 2.99, 28.06], [3.89, 4.99, 24.85], [6.08, 4.89, 23.24], [5.04, 3.0, 21.46], [7.08, 2.99, 31.41], [2.75, 2.98, 29.74], [1.68, 1.02, 28.06], [7.19, 2.98, 24.88], [2.9, 2.99, 23.23], [1.8, 1.02, 21.6]], "largest_force_eV_per_A": 0.013}, "run_times": ["structure search with the learned potential PET-MAD and D3 (38 atoms): 76 s on 16 vCPUs (AMD EPYC).", "r²SCAN+rVV10 relaxation of a slab in our DFT code, 3 runs (18 to 38 atoms): 45 to 147 s each on 16 vCPUs (Intel Xeon).", "r²SCAN+rVV10 single point of a slab in our DFT code, 3 runs (18 to 38 atoms): 26 to 98 s each on 16 vCPUs (Intel Xeon)."]}